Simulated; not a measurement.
{"film": "amorphous In–Zn oxide (In:Zn = 5:1)", "defect": "one added H", "method": "Plane-wave PAW DFT in VASP 6.6.1, with the potentials In_d, Ga_d_GW, Zn, O and H, at 450 eV, in a periodic amorphous cell of about 72 metal atoms, made self-consistent at the one k-point (¼, ¼, ¼). Each run begins with a rough one in PBEsol, which in a charged cell gives a BRMIX warning, as it starts from neutral atoms. Every run is a single point at a structure that r²SCAN relaxed in our DFT code, in a cell that a learned potential had quenched. A defect's structure is a minimum from a search about one site. It needn't be the lowest there, nor its charge the stable one. The cell has one defect for about 100 O, and a uniform background cancels any charge. Its O are matched to the perfect film's by the least movement, which also names any vacant site, and a distance from the defect is from the nearest of that site and its H. r²SCAN and LAK are meta-GGAs, and HSE06 is a screened hybrid. A quadrupole coupling, as NMR sees it, is C_Q = eQV_zz/h, where V_zz is the largest principal value in size of the electric field gradient at the nucleus, with the atoms at rest and no spin. η is that tensor's asymmetry, from 0 to 1, and near 1 the sign of C_Q means little. Q is 2.85783 for ²H, −25.58 for ¹⁷O, 772 for ¹¹⁵In, 107 for ⁷¹Ga and 122 for ⁶⁷Zn, in mb (Pyykkö, Mol. Phys. 116, 1328, 2018), the last good to 8%. The cores are frozen, so their polarisation is left out. The atoms described are any H, any hydroxyl's O, the nearest metal to any H on metal and, where electrons are trapped, the nearby metal or pair of metals whose spheres gain most s electrons in r²SCAN. Beside an H, those must also match the metals that hold the electrons in our DFT code. If that leaves no O or no metal, the most changed one is added, which is that within 4 Å whose 1s level the defect moves most, up or down. In, Ga and Zn count as bonded to O within 2.65, 2.35 and 2.5 Å, and to H within 2.45, 2.2 and 2.25, and H to O within 1.3.", "film's_making": "The film is modelled by 7 cubic, periodic and stoichiometric cells of 174 atoms, with no surface and no hydrogen of their own. A learned potential cooled each from a melt, at 30 K/ps from 1,900 to 700 K, at no pressure. Most compositions were cooled more slowly, but those like this one then tend to crystallise. 1 more of this film's cells was dropped for beginning to crystallise. r²SCAN relaxed the cells to zero pressure, though a cube keeps a shear stress of about 1 GPa, and aged them: it put a vacancy (neutral, and +2) or a proton at each O, or a hydride beside each metal atom, relaxed, undid that and relaxed again, and kept any form that was over 0.04 eV lower with no O–O or metal–metal bond. A wider search can still find lower ones. A sputtered or ALD film isn't made so, and its structure may differ.", "known_errors": "Against PySCF's r²SCAN with all electrons in 11 small molecules, the gradients at In, Ga and Zn were on average 10 to 12% too small with the usual potentials, and 2 to 4% with semicore ones, which free the next s and p shells. With either they were about 4% too small at O, and 3% too large at H. In four cells of amorphous InGaZnO₄, semicore potentials raised In's by 10%, Ga's by 9% and Zn's by 4%. No value here is corrected for that. In five defects' cells with the usual potentials, a cutoff of 600 eV or four k-points moved an element's in r²SCAN by under 1% on average. No larger cell was tried, and no second code has repeated a film.", "lab_check": "Against seven measured couplings of Zn, Ga and O in crystalline oxides and hydroxides, r²SCAN's median miss was 20%, which misses our bar of 15%, LAK's 20% and HSE06's 18%. r²SCAN's were 20 to 26% too small at three Ga, 43% at the one Zn, and up to 17% too large at three O. With semicore potentials, which we tried afterwards, its median miss was 18%. We found none at In or H, or in a film.", "series": "Quadrupole couplings: added H atoms in amorphous In–Zn oxide (In:Zn = 5:1)", "cell": {"name": "cell 4, site 76", "atoms_with_no_defect": "In60 Zn12 O102", "side_Å": 13.25, "film's_density_g/cm³": 6.63}, "charge": "−1", "hydrogen_is": "a hydroxyl", "atoms_within_4_Å_of_the_defect_or_described_below,_by_their_numbers_in_this_cell,_xyz_in_Å": "H 174: 0.00 0.00 0.00; O 173: 0.35 0.78 -0.51; O 76: -0.72 -1.25 1.05; Zn 68: 0.67 2.27 0.88; In 14: 1.57 -0.08 -2.05; O 82: 1.96 -1.66 -0.69; O 142: 0.55 1.20 2.38; In 21: -2.40 1.53 -0.25; In 8: 0.93 -2.48 1.17; O 89: -2.68 -0.50 -1.08; In 7: -1.01 -0.03 2.81; O 73: -0.75 -2.52 -1.61; In 35: -2.37 -2.24 0.04; O 78: -0.16 0.46 -3.32; In 6: -1.49 -1.04 -2.88; O 164: -2.78 0.97 1.78; In 40: -0.73 2.50 -2.34; In 28: 2.24 0.13 2.81; O 98: 3.48 0.62 1.10; O 170: 2.05 3.11 -0.14; Zn 65: 3.64 -1.20 0.39; O 105: 2.76 -1.90 2.05", "about_this_form": ["In r²SCAN this form's highest filled level lies over the conduction edge or within 0.3 eV of it, so in a larger cell the band may take its electrons.", "Its H is bonded as at charge +1, and metals nearby trap the two further electrons. Except in Ga-rich films with no In, such forms nearly always lie over their site's form at +1 in HSE06, even with the Fermi level at the conduction edge."], "nuclei": [{"nucleus": "²H of atom 174", "is": "a hydroxyl's H", "neighbours_(and_how_many_O_each_metal_has)": "nearest O at 0.994 and 1.79 Å; its O has Zn at 2.07 Å (4 O), In at 2.14 Å (5 O)", "C_Q_MHz": {"r²SCAN": 0.21, "LAK": 0.209, "HSE06": 0.212}, "η": {"r²SCAN": 0.08, "LAK": 0.09, "HSE06": 0.08}}, {"nucleus": "¹⁷O of atom 173", "is": "a hydroxyl's O", "neighbours_(and_how_many_O_each_metal_has)": "Zn at 2.07 Å (4 O), In at 2.14 Å (5 O); H at 0.994 Å", "from_the_defect_Å": 0.99, "in_the_perfect_film": "Zn at 2.00 Å (4 O), In at 2.07 Å (5 O), In at 2.10 Å (5 O)", "moved_from_there_Å": 1.2, "in_the_perfect_film_in_r²SCAN": {"C_Q_MHz": 3.33, "η": 0.38}, "C_Q_MHz": {"r²SCAN": 5.91, "LAK": 5.89, "HSE06": 6.2}, "η": {"r²SCAN": 0.72, "LAK": 0.85, "HSE06": 0.69}}, {"nucleus": "¹¹⁵In of atom 21", "is": "a metal with a share of the trapped electrons", "neighbours": "O at 2.14, 2.21, 2.22 and 2.32 Å; nearest metal In at 2.85 Å", "from_the_defect_Å": 2.85, "in_the_perfect_film": "O at 2.07, 2.08, 2.14, 2.14 and 2.29 Å; nearest metal In at 3.19 Å", "moved_from_there_Å": 0.28, "s_electrons_gained_in_r²SCAN": 0.13, "in_the_perfect_film_in_r²SCAN": {"C_Q_MHz": -136, "η": 0.93}, "C_Q_MHz": {"r²SCAN": -194, "LAK": -216, "HSE06": -215}, "η": {"r²SCAN": 0.6, "LAK": 0.53, "HSE06": 0.55}}, {"nucleus": "¹¹⁵In of atom 40", "is": "a metal with a share of the trapped electrons", "neighbours": "O at 2.13, 2.13, 2.23 and 2.33 Å; nearest metal In at 2.85 Å", "from_the_defect_Å": 3.5, "in_the_perfect_film": "O at 2.07, 2.08, 2.10, 2.16 and 2.37 Å; nearest metal In at 3.26 Å", "moved_from_there_Å": 0.32, "s_electrons_gained_in_r²SCAN": 0.09, "in_the_perfect_film_in_r²SCAN": {"C_Q_MHz": -191, "η": 0.77}, "C_Q_MHz": {"r²SCAN": -229, "LAK": -237, "HSE06": -241}, "η": {"r²SCAN": 0.93, "LAK": 0.9, "HSE06": 0.93}}], "other_atoms_within_4_Å": {"columns": "the atom (and its neighbours), its distance from the defect in Å, C_Q in MHz in the perfect film in r²SCAN, the same here in r²SCAN, LAK and HSE06, and η here in r²SCAN", "rows": ["O 76 (In3) 1.79 5.32 3.78 3.54 4.03 0.60", "Zn 68 (4 O) 2.52 24.3 42.0 42.5 41.7 0.62", "In 14 (5 O, was 4 O) 2.58 265 81 80 85 0.60", "O 82 (In3Zn) 2.65 2.94 2.92 2.68 3.16 0.54", "O 142 (In2Zn) 2.72 5.06 4.26 3.86 4.49 0.47", "In 8 (5 O) 2.90 -192 126 125 134 0.80", "O 89 (In4) 2.93 1.69 -2.09 -1.91 -2.19 0.48", "In 7 (6 O) 2.99 -192 -234 -232 -247 0.85", "O 73 (In4) 3.08 1.93 1.74 1.66 1.77 0.47", "In 35 (6 O) 3.26 -242 -291 -291 -307 0.49", "O 78 (In4) 3.35 2.21 -1.77 -1.71 -1.89 0.80", "In 6 (5 O) 3.41 204 218 216 229 0.58", "O 164 (In4) 3.44 -2.55 -2.83 -2.64 -2.97 0.09", "In 28 (5 O) 3.60 94 71 70 74 0.47", "O 98 (In2Zn) 3.70 -3.96 -4.25 -3.88 -4.59 0.86", "O 170 (In2Zn2) 3.73 2.33 2.54 2.34 2.73 0.24", "Zn 65 (4 O) 3.85 -25.8 -26.4 -26.6 -27.4 0.90", "O 105 (In3Zn) 3.93 2.56 2.65 2.55 2.80 0.55"]}, "run_times": ["r²SCAN ground state, with core levels and field gradients, in VASP, 2 runs (174 to 175 atoms): 469 to 573 s each on 16 vCPUs (AMD EPYC, Intel Xeon).", "LAK ground state, with core levels and field gradients, in VASP (175 atoms): 761 s on 16 vCPUs (AMD EPYC).", "HSE06 ground state, with core levels and field gradients, in VASP (175 atoms): 3,442 s on 16 vCPUs (Intel Xeon)."]}